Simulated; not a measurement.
{"material": "amorphous SiO₂/largely crystalline HfO₂ with an oxide layer of 50% Be and 50% Ga", "family": "dipole layers between amorphous silica and largely crystalline hafnia", "design": {"dopant": "Be", "codopant": "Ga", "share": 50}, "added_cations_1e14_per_cm2": {"Be": 3.63, "Ga": 3.63}, "method": "Learned potentials made this structure. NEP89 quenched the two films, and PET-MAD relaxed them, and then, with every mass set to 25 u, melted the middle of the stack at 5000 K, held it at 3200 K for 4.5 ps, cooled it to 1400 K in 9 ps and then to 100 K, and relaxed it. r²SCAN at 500 eV (PAW, Γ point, dipole correction) then relaxed it for up to 12 steps, towards 0.12 eV/Å. Atoms tagged 0 stayed where the potentials put them, and those tagged 2 moved as one body. The undoped stacks' and crystalline oxides' values were calculated beforehand in the DFT code, with the same PAW files. A threshold shift is the vacuum step of a blank, which is the same stack with a layer of HfO₂, less this stack's.", "check_against_measurements": "This method missed its check: for six elements, differences between mean shifts were 0.32 V off, where 0.25 was allowed and predicting no change gives 0.44. That supports a large change's direction, and not its size. The other quantities are unchecked. No measured shift was compared for Be. No measured shift was compared for Ga.", "limits": "There is no silicon channel, gate metal or fixed charge, and the layer was put at the interface by hand. The potentials have no explicit long-range electrostatics. PET-MAD's energies favour large dipoles more than r²SCAN's do, so it probably exaggerates differences between layers. The slab's free faces can set its gap. The melt's height is fixed by an assumed volume for each oxide, which the added thickness mostly repeats.", "note": "This is one small glass. Its step scatters from glass to glass by 0.6 to 1.2 V, depending on the layer, so only the mean of many is a prediction. A state's shares are as the DFT code divides it among the atoms, and another division would give other shares.", "zero_of_the_shifts": "The blank only adds HfO₂ to HfO₂, which should shift nothing, yet its vacuum step lies 0.26 ± 0.05 V from that of the stack with no layer, for an unknown cause. So the zero of these shifts is unsure by about that much, and those from the blank were mostly more negative than the measured ones.", "threshold_shift_of_all_cells_V": {"mean": 0.03, "standard_error": 0.076, "cells": 126, "mean_from_the_stack_with_no_layer": 0.293}, "r2SCAN": {"vacuum_step_hafnia_less_silica_eV": -2.431, "slab_gap_eV": 3.727, "highest_filled_state_shares": {"Si": 0.03, "O": 0.95, "Hf": 0.0, "Be": 0.0, "Ga": 0.01}, "lowest_empty_state_shares": {"Si": 0.02, "O": 0.49, "Hf": 0.36, "Be": 0.01, "Ga": 0.12}, "threshold_shift_V": 0.499, "largest_force_left_eV_per_angstrom": 0.117, "dopants": {"Be": {"effective_coordination_number": 3.2, "oxygen_bond_angstrom": 1.577, "share_of_its_oxygens_on_Si": 0.17, "share_of_its_oxygens_on_Hf": 0.83}, "Ga": {"effective_coordination_number": 3.9, "oxygen_bond_angstrom": 1.848, "share_of_its_oxygens_on_Si": 0.6, "share_of_its_oxygens_on_Hf": 0.6}}, "Si_O_Si_bridges": 42, "oxygens_on_one_Si": 12, "O_O_bonds": 0}, "structure_from_the_learned_potentials": {"cell_angstrom": [10.5, 10.5, 28.0], "elements": "Si O O O O Si Si O O O Si O Si O O Si Si O Si Si O O O O O O O Si O O Si O O O O O O O Si O Si Si O O Si O Si O O O O Si O O O O Si O O O Si O O Si O O Si O O Si Si Si O Hf Hf O O O O O O O O Hf O Hf O O O O O Hf O Hf O Hf O O O O O Hf Hf O O Hf Hf O O O O O Hf Hf O O O O Hf Hf O O O O Hf Hf O O O O Hf Hf O O Hf Hf O Hf Hf O O O Hf O O O Be Ga Be O Be O Be Ga Ga O O Ga O O O O", "tags": "000001011011011100101010101100101100001101100101011011011110000110100100221222121111112221212121122121112212111222111122122112111222222112212211111111111111111111", "positions_angstrom": [[2.89, 8.423, 5.698], [7.888, 6.806, 6.046], [8.286, 2.009, 7.024], [9.665, 8.575, 5.55], [4.387, 8.602, 5.122], [5.316, 9.65, 13.735], [6.776, 9.222, 8.579], [4.233, 3.803, 9.418], [5.529, 9.685, 12.126], [8.072, 8.752, 7.715], [2.085, 1.122, 11.398], [9.323, 7.512, 9.959], [1.938, 3.24, 6.765], [9.373, 10.121, 10.162], [9.459, 8.968, 14.347], [8.107, 6.581, 9.388], [1.843, 8.073, 8.239], [3.144, 2.26, 6.285], [7.939, 5.419, 12.22], [1.388, 6.0, 6.24], [5.911, 2.242, 10.565], [4.971, 0.527, 5.532], [7.56, 0.854, 12.262], [1.742, 9.541, 5.34], [7.65, 5.636, 10.634], [8.966, 5.626, 8.234], [6.785, 7.6, 9.227], [9.43, 8.742, 10.957], [0.643, 9.047, 7.698], [0.4, 2.81, 6.461], [9.84, 1.183, 10.041], [2.182, 4.626, 6.002], [2.65, 7.472, 12.238], [8.071, 8.907, 11.965], [7.006, 9.18, 5.287], [5.868, 2.868, 5.977], [1.496, 6.551, 7.771], [10.315, 5.756, 5.942], [1.883, 8.585, 11.346], [6.741, 10.181, 9.851], [8.16, 8.385, 6.121], [6.931, 10.137, 11.467], [6.694, 8.868, 14.299], [10.125, 0.452, 6.07], [8.85, 5.644, 6.611], [2.831, 1.684, 10.075], [0.329, 9.528, 6.16], [2.076, 8.212, 9.804], [4.987, 1.571, 8.036], [8.757, 2.31, 10.165], [0.306, 8.575, 11.791], [9.874, 1.693, 7.042], [0.497, 1.288, 11.168], [2.446, 10.066, 11.658], [2.157, 7.042, 5.262], [9.248, 6.285, 12.674], [2.892, 7.664, 13.838], [1.945, 3.993, 10.942], [0.139, 1.127, 14.664], [5.635, 9.435, 7.452], [4.702, 1.822, 6.444], [6.578, 3.609, 8.338], [3.113, 8.473, 7.315], [2.404, 3.704, 12.492], [2.497, 2.056, 12.658], [1.97, 3.516, 8.35], [2.742, 3.286, 9.712], [10.328, 1.296, 8.527], [8.047, 4.34, 6.147], [5.448, 2.756, 9.134], [7.188, 3.207, 6.869], [5.518, 9.542, 5.839], [3.523, 2.078, 21.05], [0.022, 0.608, 22.443], [0.13, 4.288, 18.603], [7.018, 2.078, 21.054], [5.267, 4.565, 22.82], [5.273, 7.006, 22.871], [5.196, 9.096, 19.256], [5.274, 9.815, 22.816], [2.503, 0.066, 15.874], [5.151, 8.845, 16.465], [9.998, 6.135, 17.97], [1.313, 7.283, 18.043], [2.625, 7.589, 16.714], [2.128, 1.763, 17.496], [0.019, 4.606, 20.863], [0.017, 7.329, 21.058], [0.028, 9.857, 20.859], [8.458, 0.672, 18.765], [1.775, 9.812, 22.814], [4.466, 6.84, 16.658], [3.52, 4.606, 20.864], [3.818, 4.707, 18.784], [0.02, 2.08, 21.057], [7.099, 2.546, 18.476], [1.524, 8.792, 19.247], [3.521, 7.327, 21.06], [8.768, 4.565, 22.818], [8.015, 3.84, 12.478], [7.025, 7.325, 21.051], [4.509, 0.285, 16.381], [0.668, 9.944, 15.486], [7.63, 8.62, 16.956], [1.775, 1.754, 22.866], [3.523, 0.608, 22.441], [7.368, 4.87, 15.38], [8.766, 7.01, 22.878], [3.862, 4.817, 16.763], [6.167, 0.847, 17.642], [3.77, 2.315, 16.41], [3.527, 9.852, 20.859], [7.021, 5.859, 22.447], [8.769, 3.195, 21.345], [7.157, 3.845, 17.07], [0.732, 3.376, 16.789], [1.871, 5.522, 18.805], [8.926, 3.326, 19.156], [7.02, 0.61, 22.445], [8.77, 8.445, 21.342], [5.295, 3.274, 19.181], [1.768, 4.562, 22.819], [8.774, 9.818, 22.811], [8.771, 8.602, 19.214], [0.168, 3.073, 14.858], [1.77, 8.443, 21.342], [10.438, 8.65, 17.073], [0.476, 0.613, 17.36], [5.519, 4.051, 14.915], [5.268, 1.758, 22.873], [5.27, 3.198, 21.345], [5.274, 8.443, 21.344], [1.764, 7.004, 22.872], [7.021, 9.855, 20.862], [0.016, 5.858, 22.448], [7.005, 9.682, 18.601], [1.815, 3.0, 19.115], [1.771, 3.196, 21.343], [3.518, 5.857, 22.45], [4.674, 6.404, 18.592], [8.768, 1.758, 22.872], [7.022, 4.603, 20.863], [10.156, 10.014, 18.824], [8.896, 3.689, 14.963], [6.368, 6.619, 15.943], [9.043, 6.394, 15.434], [3.925, 9.982, 19.352], [10.02, 7.212, 14.035], [8.107, 9.047, 13.639], [1.32, 4.145, 13.621], [6.555, 8.256, 15.833], [1.349, 7.947, 14.42], [4.42, 3.64, 15.948], [8.991, 7.402, 16.967], [4.961, 5.235, 13.592], [3.806, 6.463, 14.478], [3.398, 0.461, 18.321], [7.489, 2.496, 11.418], [6.687, 5.843, 13.261], [3.856, 4.356, 12.555], [3.878, 8.937, 13.996], [5.248, 0.52, 14.565]]}, "structure_after_r2SCAN": {"cell_angstrom": [10.5, 10.5, 28.0], "elements": "Si O O O O Si Si O O O Si O Si O O Si Si O Si Si O O O O O O O Si O O Si O O O O O O O Si O Si Si O O Si O Si O O O O Si O O O O Si O O O Si O O Si O O Si O O Si Si Si O Hf Hf O O O O O O O O Hf O Hf O O O O O Hf O Hf O Hf O O O O O Hf Hf O O Hf Hf O O O O O Hf Hf O O O O Hf Hf O O O O Hf Hf O O O O Hf Hf O O Hf Hf O Hf Hf O O O Hf O O O Be Ga Be O Be O Be Ga Ga O O Ga O O O O", "tags": "000001011011011100101010101100101100001101100101011011011110000110100100221222121111112221212121122121112212111222111122122112111222222112212211111111111111111111", "positions_angstrom": [[2.89, 8.423, 5.698], [7.888, 6.806, 6.046], [8.286, 2.009, 7.024], [9.665, 8.575, 5.55], [4.387, 8.602, 5.122], [5.384, 9.527, 13.783], [6.776, 9.222, 8.579], [4.237, 3.783, 9.429], [5.587, 9.583, 12.177], [8.072, 8.752, 7.715], [2.155, 1.048, 11.371], [9.341, 7.496, 9.983], [1.938, 3.24, 6.765], [9.381, 10.106, 10.173], [9.517, 8.889, 14.404], [8.121, 6.573, 9.403], [1.843, 8.073, 8.239], [3.144, 2.26, 6.285], [7.939, 5.401, 12.247], [1.388, 6.0, 6.24], [5.948, 2.229, 10.553], [4.971, 0.527, 5.532], [7.542, 0.827, 12.296], [1.742, 9.541, 5.34], [7.678, 5.625, 10.661], [8.966, 5.626, 8.234], [6.805, 7.597, 9.244], [9.47, 8.73, 10.971], [0.643, 9.047, 7.698], [0.4, 2.81, 6.461], [9.881, 1.162, 10.054], [2.182, 4.626, 6.002], [2.672, 7.408, 12.258], [8.129, 8.894, 12.004], [7.006, 9.18, 5.287], [5.868, 2.868, 5.977], [1.496, 6.551, 7.771], [10.315, 5.756, 5.942], [1.923, 8.533, 11.358], [6.749, 10.15, 9.879], [8.16, 8.385, 6.121], [6.96, 10.094, 11.493], [6.765, 8.753, 14.353], [10.125, 0.452, 6.07], [8.85, 5.644, 6.611], [2.861, 1.64, 10.039], [0.329, 9.528, 6.16], [2.078, 8.178, 9.808], [4.987, 1.571, 8.036], [8.84, 2.316, 10.269], [0.345, 8.557, 11.808], [9.874, 1.693, 7.042], [0.567, 1.197, 11.157], [2.534, 9.999, 11.651], [2.157, 7.042, 5.262], [9.256, 6.247, 12.723], [2.932, 7.561, 13.86], [1.963, 3.915, 10.968], [0.251, 1.041, 14.774], [5.635, 9.435, 7.452], [4.702, 1.822, 6.444], [6.578, 3.609, 8.338], [3.113, 8.473, 7.315], [2.465, 3.611, 12.5], [2.576, 1.966, 12.64], [1.97, 3.516, 8.35], [2.748, 3.249, 9.705], [10.328, 1.296, 8.527], [8.047, 4.34, 6.147], [5.457, 2.748, 9.134], [7.188, 3.207, 6.869], [5.518, 9.542, 5.839], [3.61, 1.95, 21.127], [0.109, 0.479, 22.52], [0.213, 4.163, 18.675], [7.105, 1.949, 21.131], [5.354, 4.437, 22.897], [5.36, 6.878, 22.948], [5.279, 8.977, 19.33], [5.361, 9.686, 22.893], [2.58, -0.092, 15.956], [5.232, 8.707, 16.525], [10.069, 5.989, 18.028], [1.383, 7.153, 18.092], [2.699, 7.463, 16.78], [2.211, 1.643, 17.564], [0.106, 4.477, 20.94], [0.104, 7.201, 21.134], [0.114, 9.728, 20.936], [8.548, 0.542, 18.83], [1.862, 9.683, 22.891], [4.53, 6.701, 16.687], [3.607, 4.478, 20.941], [3.901, 4.604, 18.854], [0.107, 1.952, 21.134], [7.176, 2.438, 18.511], [1.605, 8.634, 19.325], [3.607, 7.198, 21.137], [8.855, 4.437, 22.895], [7.959, 3.822, 12.548], [7.112, 7.196, 21.128], [4.572, 0.14, 16.444], [0.732, 9.832, 15.563], [7.702, 8.49, 17.021], [1.861, 1.625, 22.943], [3.61, 0.479, 22.518], [7.422, 4.739, 15.362], [8.853, 6.881, 22.954], [3.919, 4.677, 16.831], [6.238, 0.721, 17.72], [3.843, 2.18, 16.452], [3.613, 9.723, 20.936], [7.108, 5.731, 22.524], [8.856, 3.067, 21.422], [7.219, 3.686, 17.062], [0.815, 3.251, 16.867], [1.944, 5.406, 18.884], [8.995, 3.215, 19.224], [7.106, 0.481, 22.522], [8.857, 8.317, 21.419], [5.391, 3.175, 19.25], [1.855, 4.433, 22.896], [8.861, 9.69, 22.887], [8.844, 8.471, 19.293], [0.267, 2.987, 14.925], [1.857, 8.314, 21.419], [10.498, 8.517, 17.146], [0.569, 0.473, 17.448], [5.555, 3.958, 14.94], [5.355, 1.63, 22.95], [5.356, 3.069, 21.422], [5.36, 8.315, 21.42], [1.851, 6.876, 22.949], [7.108, 9.727, 20.939], [0.103, 5.729, 22.525], [7.084, 9.563, 18.663], [1.895, 2.867, 19.195], [1.858, 3.067, 21.42], [3.604, 5.729, 22.527], [4.756, 6.287, 18.628], [8.855, 1.63, 22.949], [7.108, 4.474, 20.94], [10.233, 9.879, 18.902], [9.002, 3.604, 14.996], [6.446, 6.486, 15.993], [9.117, 6.286, 15.486], [4.011, 9.86, 19.431], [10.067, 7.128, 14.089], [8.168, 8.963, 13.68], [1.414, 4.037, 13.672], [6.628, 8.125, 15.891], [1.402, 7.846, 14.469], [4.484, 3.514, 15.993], [9.049, 7.26, 17.042], [4.999, 5.145, 13.611], [3.819, 6.344, 14.511], [3.473, 0.342, 18.408], [7.502, 2.469, 11.449], [6.695, 5.83, 13.294], [3.912, 4.273, 12.553], [3.946, 8.81, 14.038], [5.31, 0.386, 14.635]]}, "run_times": ["melt and quench of 2 cells with the learned potential PET-MAD, 64 runs (162 atoms): 2,162 to 5,181 s each on 4 vCPUs (AMD EPYC, Intel Xeon).", "r²SCAN relaxation, 127 runs (162 atoms): 99 to 544 s each on 16 vCPUs (AMD EPYC, Intel Xeon).", "HSE06 single point, 4 runs (162 atoms): 390 to 727 s each on 16 vCPUs (AMD EPYC, Intel Xeon)."]}